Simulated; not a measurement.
{"material": "amorphous SiO₂/largely crystalline HfO₂ with an oxide layer of 75% La and 25% Nb", "family": "dipole layers between amorphous silica and largely crystalline hafnia", "design": {"dopant": "Nb", "codopant": "La", "share": 75}, "added_cations_1e14_per_cm2": {"La": 5.44, "Nb": 1.81}, "method": "Learned potentials made this structure. NEP89 quenched the two films, and PET-MAD relaxed them, and then, with every mass set to 25 u, melted the middle of the stack at 5000 K, held it at 3200 K for 4.5 ps, cooled it to 1400 K in 9 ps and then to 100 K, and relaxed it. r²SCAN at 500 eV (PAW, Γ point, dipole correction) then relaxed it for up to 12 steps, towards 0.12 eV/Å. Atoms tagged 0 stayed where the potentials put them, and those tagged 2 moved as one body. The undoped stacks' and crystalline oxides' values were calculated beforehand in the DFT code, with the same PAW files. A threshold shift is the vacuum step of a blank, which is the same stack with a layer of HfO₂, less this stack's.", "check_against_measurements": "This method missed its check: for six elements, differences between mean shifts were 0.32 V off, where 0.25 was allowed and predicting no change gives 0.44. That supports a large change's direction, and not its size. The other quantities are unchecked. No measured shift was compared for Nb.", "limits": "There is no silicon channel, gate metal or fixed charge, and the layer was put at the interface by hand. The potentials have no explicit long-range electrostatics. PET-MAD's energies favour large dipoles more than r²SCAN's do, so it probably exaggerates differences between layers. The slab's free faces can set its gap. The melt's height is fixed by an assumed volume for each oxide, which the added thickness mostly repeats.", "note": "This is one small glass. Its step scatters from glass to glass by 0.6 to 1.2 V, depending on the layer, so only the mean of many is a prediction. A state's shares are as the DFT code divides it among the atoms, and another division would give other shares.", "zero_of_the_shifts": "The blank only adds HfO₂ to HfO₂, which should shift nothing, yet its vacuum step lies 0.26 ± 0.05 V from that of the stack with no layer, for an unknown cause. So the zero of these shifts is unsure by about that much, and those from the blank were mostly more negative than the measured ones.", "threshold_shift_of_all_cells_V": {"mean": -0.548, "standard_error": 0.065, "cells": 128, "mean_from_the_stack_with_no_layer": -0.283}, "r2SCAN": {"vacuum_step_hafnia_less_silica_eV": -1.268, "slab_gap_eV": 3.52, "highest_filled_state_shares": {"O": 0.95, "Si": 0.0, "Hf": 0.05, "La": 0.0, "Nb": 0.0}, "lowest_empty_state_shares": {"O": 0.34, "Si": 0.0, "Hf": 0.06, "La": 0.04, "Nb": 0.56}, "threshold_shift_V": 0.097, "largest_force_left_eV_per_angstrom": 0.247, "dopants": {"La": {"effective_coordination_number": 5.79, "oxygen_bond_angstrom": 2.442, "share_of_its_oxygens_on_Si": 0.37, "share_of_its_oxygens_on_Hf": 0.67}, "Nb": {"effective_coordination_number": 5.17, "oxygen_bond_angstrom": 1.955, "share_of_its_oxygens_on_Si": 0.18, "share_of_its_oxygens_on_Hf": 0.64}}, "Si_O_Si_bridges": 43, "oxygens_on_one_Si": 11, "O_O_bonds": 0}, "structure_from_the_learned_potentials": {"cell_angstrom": [10.5, 10.5, 29.0], "elements": "O O O O O Si Si O O O O O O O Si O O Si O O O Si Si Si Si O O Si O O O Si O Si O O O O O O O Si O O O Si O Si O O Si Si O O Si O Si O O Si Si O O O Si O Si O O Si O Si Hf Hf Hf Hf Hf O O O O Hf O O Hf O Hf Hf Hf O O O O Hf O Hf O O O O O O O O O O O O O O O Hf Hf O Hf O Hf O O O Hf O Hf O O O O Hf O Hf O Hf Hf Hf O O O O O O O O O Hf La O La O La Nb Nb La La O O La O O O O O O O O O O", "tags": "1110111100111110000111101000101100000110110110000100000100101100011000012121212121222121221112221112222122112112122122121111221111112122122122111111111111111111111111", "positions_angstrom": [[3.089, 10.142, 13.247], [2.125, 7.538, 10.333], [2.072, 4.621, 9.968], [6.349, 4.383, 5.649], [6.931, 8.99, 9.168], [2.613, 8.677, 13.862], [2.358, 3.712, 11.314], [3.85, 7.651, 14.047], [3.03, 7.819, 6.002], [0.044, 4.913, 8.38], [9.363, 8.792, 10.032], [8.8, 5.661, 10.599], [7.535, 10.12, 11.586], [7.204, 2.668, 11.691], [3.238, 0.354, 14.717], [4.617, 9.996, 6.17], [5.6, 1.878, 5.656], [1.66, 4.864, 8.436], [2.139, 3.711, 7.404], [2.286, 5.093, 15.482], [4.785, 0.064, 15.191], [5.636, 3.5, 11.541], [2.461, 8.762, 9.367], [7.954, 4.515, 5.914], [7.263, 6.071, 10.61], [3.749, 8.804, 8.351], [10.024, 2.492, 7.335], [2.183, 3.877, 5.783], [5.281, 2.602, 10.199], [4.959, 3.397, 7.729], [10.108, 9.814, 15.716], [8.818, 2.751, 11.335], [3.728, 3.622, 5.353], [8.817, 10.15, 6.05], [9.662, 0.844, 5.318], [1.021, 2.878, 5.188], [1.15, 9.013, 8.348], [5.651, 3.431, 13.298], [6.552, 6.405, 9.168], [2.187, 6.271, 7.841], [1.578, 4.523, 12.497], [1.951, 1.0, 9.859], [5.723, 0.973, 8.128], [7.289, 7.56, 11.368], [2.624, 10.094, 10.308], [6.803, 7.678, 8.201], [1.872, 5.429, 5.374], [10.202, 9.527, 8.832], [5.679, 7.827, 7.032], [1.864, 2.192, 11.01], [5.149, 3.364, 6.101], [10.038, 2.383, 5.707], [9.385, 9.998, 7.551], [8.171, 4.303, 7.529], [5.798, 0.552, 6.546], [3.155, 1.641, 8.866], [9.48, 3.697, 8.277], [8.848, 3.365, 5.168], [9.447, 1.286, 11.689], [4.233, 8.568, 6.836], [7.745, 8.892, 10.569], [9.18, 3.116, 9.796], [7.244, 10.468, 6.166], [8.555, 5.945, 5.397], [9.135, 7.288, 6.116], [0.418, 0.544, 9.422], [4.728, 2.129, 8.763], [8.223, 7.359, 7.475], [0.26, 7.228, 6.294], [1.817, 6.752, 6.33], [8.934, 8.699, 5.315], [8.692, 0.185, 12.608], [0.964, 1.26, 23.396], [7.059, 5.316, 16.669], [3.558, 3.011, 22.311], [8.951, 0.894, 16.051], [8.806, 6.51, 22.288], [5.569, 5.816, 15.403], [2.442, 4.759, 22.016], [8.86, 2.936, 20.142], [7.687, 4.761, 22.004], [4.701, 1.389, 19.755], [4.929, 3.015, 23.785], [7.371, 10.005, 23.821], [6.223, 1.259, 23.408], [5.903, 4.314, 17.981], [3.559, 6.512, 22.309], [10.101, 4.698, 19.306], [8.804, 10.01, 22.287], [2.115, 3.008, 23.832], [1.684, 8.907, 19.166], [6.985, 2.223, 16.124], [6.024, 3.063, 20.094], [6.224, 4.76, 23.405], [10.173, 3.01, 23.763], [0.968, 4.758, 23.398], [10.172, 2.351, 15.608], [8.482, 4.487, 18.068], [0.434, 4.672, 17.271], [4.968, 1.267, 21.826], [4.969, 8.261, 21.824], [7.372, 6.511, 23.819], [2.114, 6.511, 23.825], [3.851, 10.101, 20.182], [7.688, 8.26, 22.0], [10.215, 1.264, 21.806], [1.001, 6.244, 19.132], [4.022, 6.553, 19.997], [10.216, 8.264, 21.808], [6.207, 5.045, 11.326], [3.522, 3.026, 20.155], [6.225, 8.258, 23.403], [0.032, 7.922, 19.806], [7.372, 3.012, 23.821], [0.967, 8.262, 23.396], [2.726, 7.634, 17.359], [3.557, 10.014, 22.308], [4.928, 10.014, 23.78], [7.008, 7.115, 17.384], [2.113, 10.011, 23.829], [0.981, 9.086, 17.086], [9.16, 3.575, 12.739], [7.418, 2.862, 18.704], [6.422, 0.901, 18.78], [10.174, 6.512, 23.762], [4.928, 6.512, 23.784], [7.267, 10.033, 16.557], [5.702, 0.807, 16.801], [0.838, 0.54, 17.955], [3.661, 8.368, 19.121], [8.088, 7.848, 14.932], [4.635, 4.604, 19.589], [8.805, 3.011, 22.288], [10.183, 1.248, 19.556], [2.44, 1.263, 22.013], [10.216, 4.759, 21.81], [0.735, 2.968, 19.291], [2.443, 8.264, 22.015], [4.966, 4.765, 21.825], [9.219, 9.959, 20.176], [10.172, 10.016, 23.762], [7.687, 1.26, 22.01], [9.774, 8.49, 18.084], [7.484, 3.012, 13.944], [1.886, 2.506, 17.188], [5.057, 9.096, 17.88], [7.481, 8.974, 18.682], [3.166, 4.756, 18.048], [3.945, 5.248, 13.862], [9.821, 8.018, 14.472], [1.938, 5.862, 17.205], [0.04, 4.434, 14.583], [0.356, 6.553, 11.362], [4.067, 1.549, 17.802], [9.548, 9.418, 13.076], [5.796, 8.174, 15.536], [1.296, 8.005, 13.314], [8.104, 4.51, 15.08], [8.836, 1.411, 18.05], [0.484, 7.333, 15.966], [2.736, 1.801, 15.078], [3.919, 3.907, 11.743], [9.093, 6.478, 20.138], [2.376, 9.535, 15.412], [8.119, 0.99, 13.962], [9.838, 6.406, 13.502]]}, "structure_after_r2SCAN": {"cell_angstrom": [10.5, 10.5, 29.0], "elements": "O O O O O Si Si O O O O O O O Si O O Si O O O Si Si Si Si O O Si O O O Si O Si O O O O O O O Si O O O Si O Si O O Si Si O O Si O Si O O Si Si O O O Si O Si O O Si O Si Hf Hf Hf Hf Hf O O O O Hf O O Hf O Hf Hf Hf O O O O Hf O Hf O O O O O O O O O O O O O O O Hf Hf O Hf O Hf O O O Hf O Hf O O O O Hf O Hf O Hf Hf Hf O O O O O O O O O Hf La O La O La Nb Nb La La O O La O O O O O O O O O O", "tags": "1110111100111110000111101000101100000110110110000100000100101100011000012121212121222121221112221112222122112112122122121111221111112122122122111111111111111111111111", "positions_angstrom": [[3.166, 10.284, 12.902], [2.187, 7.531, 10.312], [2.122, 4.611, 9.933], [6.349, 4.383, 5.649], [6.911, 8.991, 9.145], [2.679, 8.841, 13.553], [2.391, 3.696, 11.267], [3.912, 7.801, 13.711], [3.03, 7.819, 6.002], [0.044, 4.913, 8.38], [9.34, 8.798, 10.027], [8.778, 5.642, 10.509], [7.414, 10.103, 11.536], [7.26, 2.654, 11.632], [3.4, 0.531, 14.338], [4.617, 9.996, 6.17], [5.6, 1.878, 5.656], [1.66, 4.864, 8.436], [2.139, 3.711, 7.404], [2.489, 5.175, 15.185], [4.963, 0.282, 14.772], [5.68, 3.445, 11.502], [2.469, 8.768, 9.356], [7.954, 4.515, 5.914], [7.247, 6.045, 10.559], [3.749, 8.804, 8.351], [10.024, 2.492, 7.335], [2.183, 3.877, 5.783], [5.328, 2.543, 10.177], [4.959, 3.397, 7.729], [10.319, 9.827, 15.384], [8.872, 2.64, 11.27], [3.728, 3.622, 5.353], [8.817, 10.15, 6.05], [9.662, 0.844, 5.318], [1.021, 2.878, 5.188], [1.15, 9.013, 8.348], [5.703, 3.413, 13.237], [6.516, 6.394, 9.136], [2.187, 6.271, 7.841], [1.632, 4.575, 12.397], [1.946, 1.002, 9.835], [5.723, 0.973, 8.128], [7.262, 7.526, 11.332], [2.616, 10.102, 10.284], [6.803, 7.678, 8.201], [1.872, 5.429, 5.374], [10.202, 9.527, 8.832], [5.679, 7.827, 7.032], [1.844, 2.193, 10.986], [5.149, 3.364, 6.101], [10.038, 2.383, 5.707], [9.385, 9.998, 7.551], [8.171, 4.303, 7.529], [5.798, 0.552, 6.546], [3.154, 1.647, 8.852], [9.48, 3.697, 8.277], [8.848, 3.365, 5.168], [9.435, 1.13, 11.554], [4.233, 8.568, 6.836], [7.707, 8.87, 10.546], [9.221, 3.071, 9.76], [7.244, 10.468, 6.166], [8.555, 5.945, 5.397], [9.135, 7.288, 6.116], [0.421, 0.543, 9.392], [4.728, 2.121, 8.751], [8.223, 7.359, 7.475], [0.26, 7.228, 6.294], [1.817, 6.752, 6.33], [8.934, 8.699, 5.315], [8.626, 0.112, 12.515], [1.221, 1.419, 23.002], [7.344, 5.698, 16.35], [3.816, 3.169, 21.918], [9.154, 0.899, 15.774], [9.064, 6.669, 21.894], [5.788, 6.036, 15.069], [2.699, 4.918, 21.622], [9.075, 3.092, 19.723], [7.944, 4.92, 21.61], [4.939, 1.566, 19.382], [5.186, 3.173, 23.391], [7.628, 10.163, 23.428], [6.48, 1.417, 23.014], [6.164, 4.521, 17.534], [3.816, 6.671, 21.915], [10.327, 4.825, 18.936], [9.062, 10.169, 21.893], [2.373, 3.166, 23.439], [1.94, 9.018, 18.806], [7.22, 2.292, 15.916], [6.271, 3.229, 19.631], [6.481, 4.919, 23.011], [10.431, 3.168, 23.369], [1.225, 4.916, 23.004], [10.351, 2.352, 15.339], [8.707, 4.716, 17.705], [0.671, 4.743, 16.943], [5.226, 1.425, 21.432], [5.226, 8.419, 21.431], [7.63, 6.669, 23.425], [2.371, 6.669, 23.431], [4.088, 10.259, 19.796], [7.945, 8.418, 21.607], [10.473, 1.422, 21.413], [1.219, 6.39, 18.732], [4.251, 6.719, 19.63], [10.474, 8.423, 21.414], [6.2, 5.021, 11.29], [3.785, 3.21, 19.776], [6.482, 8.416, 23.009], [0.249, 8.076, 19.43], [7.629, 3.17, 23.427], [1.225, 8.42, 23.002], [3.033, 7.761, 16.99], [3.814, 10.172, 21.914], [5.185, 10.172, 23.386], [6.79, 7.327, 17.368], [2.37, 10.17, 23.435], [1.254, 9.247, 16.767], [9.296, 3.454, 12.624], [7.626, 3.032, 18.21], [6.633, 1.015, 18.431], [10.432, 6.67, 23.369], [5.185, 6.67, 23.391], [7.445, 10.072, 16.198], [5.847, 0.866, 16.478], [1.061, 0.665, 17.604], [3.904, 8.523, 18.743], [8.344, 7.444, 15.222], [4.896, 4.789, 19.154], [9.062, 3.17, 21.894], [10.403, 1.41, 19.191], [2.698, 1.421, 21.619], [10.473, 4.917, 21.416], [0.976, 3.097, 18.958], [2.7, 8.423, 21.621], [5.224, 4.924, 21.432], [9.494, 10.085, 19.808], [10.429, 10.175, 23.368], [7.944, 1.418, 21.616], [9.994, 8.665, 17.722], [7.563, 3.046, 13.863], [2.161, 2.668, 16.874], [5.134, 9.434, 17.413], [7.697, 9.154, 18.369], [3.41, 4.907, 17.69], [4.125, 5.4, 13.586], [9.925, 7.966, 14.406], [2.144, 6.017, 16.872], [0.199, 4.398, 14.383], [0.355, 6.55, 11.216], [4.294, 1.742, 17.435], [9.281, 9.239, 13.028], [5.81, 8.327, 15.29], [1.286, 8.217, 13.144], [8.243, 4.584, 14.844], [9.033, 1.488, 17.723], [0.764, 7.389, 15.759], [2.854, 1.958, 14.707], [3.954, 3.841, 11.673], [9.334, 6.638, 19.757], [2.584, 9.71, 15.108], [8.179, 0.997, 13.83], [9.971, 6.419, 13.359]]}, "run_times": ["melt and quench of 2 cells with the learned potential PET-MAD, 64 runs (166 atoms): 2,450 to 6,468 s each on 4 vCPUs (AMD EPYC, Intel Xeon).", "r²SCAN relaxation, 128 runs (166 atoms): 124 to 1,191 s each on 16 vCPUs (AMD EPYC, Intel Xeon).", "HSE06 single point, 4 runs (166 atoms): 526 to 824 s each on 16 vCPUs (AMD EPYC, Intel Xeon)."]}